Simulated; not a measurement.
{"formula": "HoCuAl", "space_group": "P-62m", "property": "surface energy and work function", "of": {"face": "(1 1 -2 1)", "terminations": ["2 Cu, with 2 Ho at 0.22 Å beneath it as cut", "Al, with Cu at 0.08 Å beneath it as cut"]}, "method": {"name": "r²SCAN on a slab", "program": "our DFT code", "known_error": "In our r²SCAN tests, work functions were 0.2 eV too low on average and up to 0.7 (37 faces of 16 crystals), and five elements' mean surface energies within 21% of measurement; compounds' are untested."}, "notes": ["The surface stress is rough: in our test on one face of a metal, it went from 0.8 to 1.9 N/m with the mesh and the thickness.", "The cut breaks 14.1 Ho–Al (3.15 to 3.20 Å), 11.0 Ho–Cu (2.89 to 2.90 Å), 7.8 Cu–Al (2.57 to 2.74 Å), 6.3 Ho–Ho (3.64 Å) and 3.1 Al–Al (2.83 Å) bonds per nm², for the two new faces together.", "The slab's two sides differ, so its energy and stress are their means, and any pair of numbers is in the order of the terminations.", "The slab is bare and stoichiometric. A learned potential (PET-OMat) chose its cut and starting positions, from which r²SCAN relaxed it, with its middle held. A reconstruction may have been missed, and no other thickness was tried.", "The remaining notes are on the crystal's structure and ground state.", "Ho is calculated as trivalent, with its 4f electrons held in the core, so their moment and levels are left out. Its PAW file is pslibrary's, regenerated with an added f projector that was set by agreement with VASP."], "caution": "The crystal's structure or ground state is in some doubt; see the notes after the results.", "values": {"mean_surface_energy_J_per_m2": 1.41, "work_function_eV": [3.45, 4.08], "mean_tensile_surface_stress_averaged_over_directions_N_per_m": 1.0, "outer_atoms_move_out_from_slab_middle_A": [{"Cu": -0.24}, {"Al": -0.17}]}, "structure": {"cell": {"a": 6.976, "c": 3.968}, "sites": [["Ho", "3f", 0.4153, 0, 0], ["Cu", "1a", 0, 0, 0], ["Cu", "2d", "1/3", "2/3", 0.5], ["Al", "3g", 0.7655, 0, 0.5]], "relaxed_in": "r²SCAN", "starting_structure": "a calculated one from the Materials Project", "slab": {"atoms": 45, "thickness_A": 13.1, "surface_cell": {"a": 8.03, "b": 8.03, "gamma": 97.7}}}, "ground_state": {"method": "r²SCAN", "program": "our DFT code", "energy_above_hull_meV_per_atom": 0, "magnetic_order_without_4f_moments": "none"}, "notes_on_the_results": {"notes": ["The remaining notes are on the crystal's structure and ground state.", "Learned potentials relaxed some other structures of this formula and put them higher, and DFT didn't calculate them, so one may still be lower."]}, "run_times": {"this_property": ["The learned potential PET-OMat, first guess at the structure, which DFT may not use (9 atoms): 10 s on 4 vCPUs (AMD EPYC).", "The learned potential PET-OMat, screening and relaxations of candidate slabs, 3 runs (at most 112 atoms): from 26 s (1 face) to 2.8 min (11 faces) on 16 vCPUs, summing to 4.0 min.", "Our DFT code, r²SCAN relaxation in a fixed cell, 3 runs (cell with vacuum): from 45 s (27 atoms, 36 k-points, 4 steps) to 99 s (27 atoms, 60 k-points, 5 steps) on 16 vCPUs, summing to 3.4 min.", "Our DFT code, r²SCAN single point, 4 runs: from 25 s (9 atoms, 1,088 k-points) to 3.5 min (45 atoms, 49 k-points, cell with vacuum) on 4 vCPUs, summing to 7.8 min.", "Our DFT code, r²SCAN single point, 2 runs (27 atoms, cell with vacuum): 38 s (64 k-points) and 41 s (112 k-points) on 16 vCPUs.", "Together these used 2.8 vCPU-hours.", "These runs were for 3 cuts of its faces together."]}}